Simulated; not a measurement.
{"material": "amorphous SiO₂/largely crystalline HfO₂ with an oxide layer of 75% U and 25% Yb", "family": "dipole layers between amorphous silica and largely crystalline hafnia", "design": {"dopant": "U", "codopant": "Yb", "share": 25}, "added_cations_1e14_per_cm2": {"U": 5.44, "Yb": 1.81}, "method": "Learned potentials made this structure. NEP89 quenched the two films, and PET-MAD relaxed them, and then, with every mass set to 25 u, melted the middle of the stack at 5000 K, held it at 3200 K for 4.5 ps, cooled it to 1400 K in 9 ps and then to 100 K, and relaxed it. r²SCAN in VASP at 420 eV (PAW, Γ point, dipole correction) then relaxed it for up to 12 steps, towards 0.12 eV/Å. Atoms tagged 0 stayed where the potentials put them, and those tagged 2 moved as one body. A threshold shift is the vacuum step of a blank, which is the same stack with a layer of HfO₂, less this stack's. The learned potential is poor for open 4f shells, so it melted Lu in place of Yb, and only the DFT relaxation tells the two apart. There Yb is trivalent, with its 4f electrons held in the core, so their levels are left out of the gap. Our DFT code has no PAW file of Eu, Gd or Yb with 4f in the core, so VASP calculated these cells. The undoped ones are our DFT code's.", "check_against_measurements": "This method missed its check: for six elements, differences between mean shifts were 0.32 V off, where 0.25 was allowed and predicting no change gives 0.44. That supports a large change's direction, and not its size. The other quantities are unchecked. No measured shift was compared for U. No measured shift was compared for Yb.", "limits": "There is no silicon channel, gate metal or fixed charge, and the layer was put at the interface by hand. The potentials have no explicit long-range electrostatics. PET-MAD's energies favour large dipoles more than r²SCAN's do, so it probably exaggerates differences between layers. The slab's free faces can set its gap. The melt's height is fixed by an assumed volume for each oxide, which the added thickness mostly repeats.", "note": "This is one small glass. Its step scatters from glass to glass by 0.6 to 1.2 V, depending on the layer, so only the mean of many is a prediction. A state's shares are of its weight inside VASP's PAW spheres, and another division would give other shares.", "zero_of_the_shifts": "The blank only adds HfO₂ to HfO₂, which should shift nothing, yet its vacuum step lies 0.26 ± 0.05 V from that of the stack with no layer, for an unknown cause. So the zero of these shifts is unsure by about that much, and those from the blank were mostly more negative than the measured ones. This layer's mean shift is negative from the blank and positive from the stack with no layer, so the calculation doesn't show which way it moves a threshold.", "threshold_shift_of_all_cells_V": {"mean": -0.079, "standard_error": 0.065, "cells": 127, "mean_from_the_stack_with_no_layer": 0.186}, "r2SCAN": {"vacuum_step_hafnia_less_silica_eV": -1.032, "slab_gap_eV": 1.3, "highest_filled_state_shares": {"O": 0.94, "Si": 0.0, "Hf": 0.06, "U": 0.0, "Yb": 0.0}, "lowest_empty_state_shares": {"O": 0.03, "Si": 0.0, "Hf": 0.0, "U": 0.97, "Yb": 0.0}, "threshold_shift_V": -0.396, "largest_force_left_eV_per_angstrom": 0.249, "dopants": {"U": {"effective_coordination_number": 4.73, "oxygen_bond_angstrom": 2.037, "share_of_its_oxygens_on_Si": 0.29, "share_of_its_oxygens_on_Hf": 0.43}, "Yb": {"effective_coordination_number": 6.28, "oxygen_bond_angstrom": 2.272, "share_of_its_oxygens_on_Si": 0.18, "share_of_its_oxygens_on_Hf": 0.64}}, "Si_O_Si_bridges": 42, "oxygens_on_one_Si": 12, "O_O_bonds": 0}, "structure_from_the_learned_potentials": {"cell_angstrom": [10.5, 10.5, 30.0], "elements": "O Si Si Si O O O Si O O O Si Si O Si O Si Si Si O Si O O Si O O O Si Si O O O O O Si O O Si O O Si O O O O Si O O Si O O O O Si O Si O O O Si Si O O Si O O O O O O O O O O O O O O O Hf O O O Hf O O O Hf O O Hf O Hf O O O O Hf O O O Hf O O Hf O O Hf Hf Hf O O O Hf O Hf O O O O O Hf Hf Hf Hf O O O Hf Hf O O Hf O O O Hf Hf Hf O Hf O O O U O O O O Yb O U U O U U U O O O O O O Yb O O O O O O O O O", "tags": "00111100000110111001000110100110001110100111110011010100111110001101111012212111111212121221211121122221122121122121221212122111122212221121222111111111111111111111111111111", "positions_angstrom": [[3.377, 3.662, 5.798], [4.443, 4.417, 6.782], [7.11, 6.512, 9.016], [4.682, 8.905, 16.685], [8.169, 7.482, 12.421], [10.402, 6.674, 11.643], [4.053, 10.207, 8.246], [3.452, 9.07, 7.244], [10.32, 10.194, 5.611], [0.429, 7.787, 6.895], [9.6, 4.135, 7.109], [3.589, 8.675, 12.019], [4.62, 0.146, 9.723], [0.727, 4.237, 5.154], [5.009, 6.177, 11.349], [3.645, 1.402, 9.996], [0.747, 7.972, 11.129], [1.226, 7.245, 8.243], [0.24, 4.218, 8.228], [2.852, 6.304, 14.299], [5.361, 7.169, 6.726], [0.87, 9.965, 8.066], [9.397, 2.346, 5.121], [1.148, 3.222, 12.686], [0.912, 1.271, 9.808], [4.699, 8.564, 6.339], [8.095, 2.282, 10.601], [9.644, 3.925, 5.522], [10.428, 0.563, 8.741], [2.254, 7.817, 11.63], [9.014, 0.136, 9.469], [4.219, 6.012, 6.659], [7.773, 5.666, 7.754], [6.551, 6.678, 5.734], [2.214, 1.951, 10.459], [3.795, 5.707, 10.353], [10.068, 3.767, 9.613], [0.819, 9.331, 6.566], [5.118, 5.22, 12.639], [2.749, 7.837, 8.081], [1.814, 3.294, 6.001], [8.448, 7.048, 9.791], [1.98, 1.966, 12.071], [1.455, 3.392, 14.291], [4.805, 7.611, 12.045], [5.289, 3.611, 12.478], [6.019, 4.172, 6.389], [0.948, 5.666, 8.339], [7.813, 0.656, 10.502], [6.248, 0.419, 9.89], [9.992, 1.498, 7.488], [0.011, 9.256, 11.785], [1.41, 1.772, 5.59], [3.822, 4.148, 9.889], [2.364, 9.515, 6.115], [7.235, 5.285, 6.244], [3.162, 9.466, 13.36], [2.34, 3.525, 10.084], [0.633, 7.948, 9.551], [9.174, 3.448, 10.937], [8.796, 6.485, 11.3], [4.112, 3.984, 8.306], [5.928, 7.349, 8.254], [10.37, 1.303, 5.906], [6.308, 6.01, 10.356], [10.111, 2.974, 12.178], [1.483, 3.366, 7.599], [7.992, 10.402, 11.945], [4.076, 9.615, 10.82], [8.527, 4.885, 11.385], [9.775, 9.368, 20.244], [8.346, 4.826, 5.128], [8.39, 0.58, 16.978], [3.362, 5.241, 23.062], [10.36, 10.49, 23.059], [9.806, 5.289, 14.156], [6.86, 7.768, 22.872], [3.322, 8.922, 20.447], [1.227, 6.306, 16.378], [3.318, 7.021, 20.409], [3.621, 0.996, 19.237], [1.507, 1.28, 21.257], [1.74, 3.405, 19.855], [10.361, 3.767, 24.448], [0.333, 6.947, 18.909], [8.609, 2.473, 24.819], [8.724, 6.694, 21.178], [1.611, 1.104, 23.342], [6.912, 6.331, 18.392], [5.11, 7.726, 24.827], [3.362, 3.765, 24.444], [6.928, 8.88, 20.059], [5.112, 1.102, 23.342], [9.797, 3.964, 19.282], [2.528, 4.074, 16.806], [2.033, 0.988, 15.609], [3.359, 2.514, 22.858], [1.868, 9.576, 14.86], [5.231, 1.127, 21.239], [1.615, 4.913, 24.878], [3.361, 10.487, 23.056], [8.611, 6.359, 23.359], [1.61, 2.473, 24.812], [5.109, 6.53, 21.151], [10.379, 7.642, 20.784], [8.611, 10.17, 24.875], [10.362, 5.243, 23.066], [6.543, 2.904, 20.765], [10.36, 9.022, 24.454], [10.366, 7.596, 17.141], [1.575, 6.542, 21.236], [5.111, 2.472, 24.814], [10.353, 2.518, 22.86], [8.067, 4.529, 18.472], [5.111, 4.912, 24.877], [7.378, 7.146, 16.471], [10.352, 7.77, 22.873], [8.608, 7.727, 24.834], [6.842, 2.897, 18.751], [6.86, 2.516, 22.859], [9.046, 6.037, 16.952], [8.61, 1.106, 23.344], [8.375, 10.04, 19.023], [5.113, 6.354, 23.355], [6.862, 3.765, 24.447], [4.705, 8.799, 18.274], [5.494, 10.184, 16.156], [6.329, 2.237, 15.226], [6.888, 6.901, 20.372], [3.361, 9.021, 24.451], [6.863, 5.241, 23.064], [1.612, 10.168, 24.872], [10.405, 2.22, 20.398], [5.11, 10.168, 24.873], [1.608, 7.726, 24.826], [8.613, 4.914, 24.879], [3.251, 2.328, 20.629], [4.806, 10.084, 19.842], [6.861, 9.02, 24.453], [7.33, 4.726, 20.398], [1.611, 6.356, 23.356], [6.862, 10.488, 23.059], [3.359, 7.766, 22.87], [7.971, 3.494, 16.731], [10.427, 1.113, 16.558], [10.288, 10.488, 14.332], [8.519, 8.495, 17.716], [4.255, 2.78, 13.442], [4.744, 3.65, 20.667], [1.197, 4.782, 18.369], [4.543, 4.512, 15.468], [3.428, 2.942, 15.398], [6.407, 1.506, 16.989], [0.444, 9.58, 16.694], [1.083, 5.835, 14.099], [7.942, 3.811, 14.671], [9.131, 9.137, 13.356], [10.13, 1.032, 18.778], [6.817, 3.304, 12.906], [9.043, 2.325, 14.664], [4.923, 3.416, 10.879], [0.244, 2.891, 16.885], [4.477, 2.174, 17.021], [3.517, 6.152, 16.505], [8.524, 1.634, 20.996], [0.526, 8.03, 14.328], [5.377, 7.463, 16.211], [6.476, 0.437, 18.711], [7.148, 5.53, 15.082], [8.218, 8.428, 15.014], [3.143, 8.656, 16.133], [3.05, 6.145, 18.635], [1.533, 4.756, 12.318]]}, "structure_after_r2SCAN": {"cell_angstrom": [10.5, 10.5, 30.0], "elements": "O Si Si Si O O O Si O O O Si Si O Si O Si Si Si O Si O O Si O O O Si Si O O O O O Si O O Si O O Si O O O O Si O O Si O O O O Si O Si O O O Si Si O O Si O O O O O O O O O O O O O O O Hf O O O Hf O O O Hf O O Hf O Hf O O O O Hf O O O Hf O O Hf O O Hf Hf Hf O O O Hf O Hf O O O O O Hf Hf Hf Hf O O O Hf Hf O O Hf O O O Hf Hf Hf O Hf O O O U O O O O Yb O U U O U U U O O O O O O Yb O O O O O O O O O", "tags": "00111100000110111001000110100110001110100111110011010100111110001101111012212111111212121221211121122221122121122121221212122111122212221121222111111111111111111111111111111", "positions_angstrom": [[3.377, 3.662, 5.798], [4.443, 4.417, 6.782], [7.104, 6.507, 9.007], [4.61, 8.712, 16.367], [8.124, 7.382, 12.399], [10.382, 6.582, 11.602], [4.053, 10.207, 8.246], [3.452, 9.07, 7.244], [10.32, 10.194, 5.611], [0.429, 7.787, 6.895], [9.6, 4.135, 7.109], [3.569, 8.612, 11.985], [4.635, 0.07, 9.725], [0.727, 4.237, 5.154], [5.025, 6.144, 11.38], [3.658, 1.291, 10.112], [0.72, 7.9, 11.115], [1.226, 7.245, 8.243], [0.24, 4.218, 8.228], [2.81, 6.078, 14.238], [5.361, 7.169, 6.726], [0.87, 9.965, 8.066], [9.397, 2.346, 5.121], [1.06, 3.077, 12.676], [0.911, 1.263, 9.8], [4.699, 8.564, 6.339], [8.065, 2.223, 10.552], [9.644, 3.925, 5.522], [10.428, 0.563, 8.741], [2.232, 7.758, 11.6], [9.021, 0.096, 9.453], [4.219, 6.012, 6.659], [7.773, 5.666, 7.754], [6.551, 6.678, 5.734], [2.225, 1.886, 10.475], [3.794, 5.66, 10.411], [10.072, 3.741, 9.612], [0.819, 9.331, 6.566], [5.234, 5.151, 12.625], [2.749, 7.837, 8.081], [1.814, 3.294, 6.001], [8.454, 7.02, 9.778], [1.919, 1.846, 12.074], [1.348, 3.245, 14.278], [4.761, 7.534, 12.15], [5.304, 3.545, 12.431], [6.019, 4.172, 6.389], [0.948, 5.666, 8.339], [7.81, 0.597, 10.472], [6.255, 0.354, 9.876], [9.992, 1.498, 7.488], [-0.055, 9.171, 11.761], [1.41, 1.772, 5.59], [3.835, 4.118, 9.889], [2.364, 9.515, 6.115], [7.235, 5.285, 6.244], [3.098, 9.485, 13.262], [2.377, 3.451, 10.098], [0.609, 7.937, 9.542], [9.14, 3.383, 10.897], [8.779, 6.4, 11.262], [4.112, 3.984, 8.306], [5.928, 7.349, 8.254], [10.37, 1.303, 5.906], [6.305, 6.034, 10.358], [10.024, 2.858, 12.16], [1.483, 3.366, 7.599], [7.986, 10.325, 11.915], [4.135, 9.441, 10.741], [8.481, 4.812, 11.35], [9.573, 8.985, 20.063], [8.346, 4.826, 5.128], [8.275, 0.377, 16.99], [3.094, 4.725, 22.798], [10.093, 9.974, 22.795], [9.706, 5.164, 14.099], [6.593, 7.253, 22.608], [3.178, 8.476, 20.192], [1.063, 6.229, 16.202], [3.077, 6.595, 20.336], [3.314, 0.569, 18.976], [1.264, 0.854, 21.022], [1.497, 3.013, 19.68], [10.094, 3.251, 24.184], [0.165, 6.653, 18.707], [8.342, 1.958, 24.555], [8.476, 6.293, 20.9], [1.344, 0.588, 23.078], [6.698, 6.074, 18.283], [4.843, 7.21, 24.564], [3.094, 3.25, 24.181], [6.649, 8.636, 19.939], [4.845, 0.587, 23.078], [9.557, 3.677, 19.246], [2.345, 3.997, 16.616], [1.865, 0.835, 15.571], [3.092, 1.999, 22.595], [1.768, 9.458, 14.726], [4.934, 0.725, 20.984], [1.347, 4.398, 24.615], [3.094, 9.972, 22.792], [8.344, 5.843, 23.095], [1.343, 1.957, 24.549], [4.882, 6.08, 20.956], [10.136, 7.236, 20.556], [8.344, 9.654, 24.612], [10.094, 4.727, 22.802], [6.206, 2.585, 20.566], [10.093, 8.507, 24.191], [10.118, 7.42, 17.018], [1.278, 6.063, 21.004], [4.844, 1.956, 24.55], [10.086, 2.003, 22.597], [7.861, 4.274, 18.413], [4.844, 4.397, 24.614], [7.237, 6.913, 16.437], [10.085, 7.254, 22.609], [8.341, 7.211, 24.57], [6.648, 2.596, 18.597], [6.592, 2.001, 22.596], [8.877, 5.766, 16.91], [8.343, 0.591, 23.081], [8.159, 9.892, 19.062], [4.846, 5.839, 23.092], [6.595, 3.25, 24.183], [4.592, 8.533, 17.951], [5.393, 10.014, 15.855], [6.179, 2.116, 15.13], [6.628, 6.665, 20.259], [3.094, 8.506, 24.187], [6.596, 4.726, 22.8], [1.345, 9.653, 24.609], [10.217, 1.922, 20.286], [4.843, 9.653, 24.61], [1.341, 7.211, 24.562], [8.346, 4.399, 24.616], [2.992, 1.865, 20.398], [4.566, 9.71, 19.56], [6.594, 8.505, 24.19], [7.01, 4.378, 20.254], [1.344, 5.84, 23.092], [6.595, 9.973, 22.795], [3.091, 7.251, 22.607], [7.838, 3.25, 16.658], [10.338, 0.898, 16.538], [10.18, 10.35, 14.252], [8.303, 8.268, 17.649], [4.17, 2.824, 13.372], [4.427, 3.252, 20.409], [0.973, 4.497, 18.266], [4.503, 4.373, 15.561], [3.366, 2.825, 15.338], [6.292, 1.281, 16.845], [0.337, 9.364, 16.567], [1.004, 5.71, 14.031], [7.925, 3.647, 14.63], [9.066, 8.995, 13.324], [10.109, 0.752, 18.639], [6.803, 3.128, 12.877], [9.02, 2.135, 14.681], [4.964, 3.373, 10.83], [0.152, 2.693, 16.905], [4.306, 1.946, 16.918], [3.376, 6.041, 16.466], [8.292, 1.012, 20.604], [0.506, 7.942, 14.099], [5.3, 7.272, 15.923], [6.222, 0.152, 18.493], [7.061, 5.311, 14.993], [8.388, 8.084, 15.042], [3.048, 8.468, 15.891], [2.831, 5.802, 18.539], [1.454, 4.609, 12.283]]}, "run_times": ["melt and quench of 2 cells with the learned potential PET-MAD, 64 runs (173 atoms): 2,969 to 5,810 s each on 4 vCPUs (AMD EPYC, Intel Xeon).", "r²SCAN relaxation in VASP, 127 runs (173 atoms): 1,730 to 6,597 s each on 16 vCPUs (AMD EPYC, Intel Xeon).", "HSE06 single point in VASP, 4 runs (173 atoms): 1,782 to 3,195 s each on 16 vCPUs (AMD EPYC, Intel Xeon).", "r²SCAN relaxation in VASP, with no result as it passed its time limit: 24,004 s on 16 vCPUs (Intel Xeon)."]}